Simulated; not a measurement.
{"material": "amorphous Al₀.₇Y₀.₃O₁.₅ on SiGe", "family": "amorphous insulators on silicon, germanium and other cubic channels", "design": {"channel": "SiGe", "host": "Al", "guest": "Y", "share": 0.3, "nitrogen": 0}, "what": "one cell of amorphous Al₀.₇Y₀.₃O₁.₅", "formula": "Al32Y14O69", "method": "Quenched from the melt with the learned potential PET-MAD, which also gave the vibrations, and relaxed with its cell in r²SCAN (our DFT code). The gap with vibrations is from one snapshot, so its difference from the gap at rest is noisy. A gap is at Γ. It passes over one filled level for every 20 anions, and up to as many empty ones that are spread over fewer than ten atoms. Our DFT code is version 0.2.0, and VASP is version 6.6.1, in our patched build r10. PET-MAD gives forces in two ways, as the gradient of its energy and by a quicker direct prediction, which needn't agree with it. This cell was quenched with the gradient, and the glasses in the method's own check against measurements with the direct forces. The optical permittivity is from r²SCAN in VASP.", "check_against_measurements": {"summary": "This method failed its check, against internal photoemission from one group on 12 channels and photoemission from seven groups on silicon. Between channels, a change in the insulator's conduction edge over the channel's valence edge was 0.68 eV off (root mean square), where 0.5 was allowed and predicting no change gives 0.70. A change of insulator was 0.69 eV off for electrons, against 0.64, and 0.87 for holes, against 0.92. Without silica, both were about twice as far off as predicting no change. Against internal photoemission, the conduction edges of insulators other than silica lay 0.5 eV too low on silicon, on average, and 0.5 eV too high on germanium. Barriers for holes were 0.7 eV too high on average, and Al₂O₃'s and HfO₂'s on silicon 0.9 to 2.3 eV too high. Nine of the alloy channels weren't compared, SiGe among them. The channel's gap, which the barrier for electrons subtracts, is unchecked, as are the density, the permittivity and the bonds.", "properties": {}}, "caveats": ["By our own rule, a cell is partly crystallised if its cations' strongest Bragg peak is over half a perfect crystal's. Glassy ones have 0.15 to 0.4 of it, and some lie between.", "The hybrid's gaps of these glasses can miss those of real films by about 2 eV either way. Silica's is 9.9 eV against a measured 8.9 (Afanas'ev and Stesmans, 2000)."], "quench_ps": 14.1, "partly_crystallised": false, "density_g_cm3": 3.788, "optical_permittivity_zz": 3.056, "gap_ev": {"r2scan": 4.493, "hse06": 5.536, "dielectric_dependent_pbe0": 7.018, "dielectric_dependent_pbe0_with_vibrations": 6.801}, "cations": {"Al": {"anions_around": 4.594, "median_bond_angstrom": 1.793}, "Y": {"anions_around": 6.643, "median_bond_angstrom": 2.308}}, "largest_force_left_ev_angstrom": 0.05, "structure_from_learned_potential": {"lattice_angstrom": [[11.224, 0.0, 0.0], [0.0, 11.224, 0.0], [0.0, 0.0, 11.224]], "sites_fractional": [["O", 0.1763, 0.1095, 0.7698], ["Al", 0.8882, 0.4067, 0.8478], ["O", 0.135, 0.0303, 0.511], ["O", 0.0046, 0.3557, 0.4995], ["Al", 0.7653, 0.9688, 0.62], ["O", 0.4358, 0.1515, 0.2267], ["Y", 0.4414, 0.9648, 0.1688], ["Y", 0.496, 0.7716, 0.5222], ["Al", 0.9108, 0.7895, 0.0244], ["O", 0.2937, 0.3286, 0.8782], ["O", 0.0048, 0.1867, 0.6644], ["Al", 0.0801, 0.217, 0.1683], ["O", 0.1312, 0.3482, 0.0987], ["Y", 0.3204, 0.2417, 0.064], ["O", 0.6565, 0.2496, 0.124], ["Y", 0.5413, 0.6303, 0.9848], ["Al", 0.2848, 0.7538, 0.3174], ["Al", 0.0581, 0.0912, 0.3853], ["O", 0.6397, 0.787, 0.9124], ["Y", 0.1671, 0.714, 0.9722], ["O", 0.439, 0.8095, 0.331], ["O", 0.7539, 0.3333, 0.8855], ["O", 0.9792, 0.7482, 0.8921], ["O", 0.0321, 0.331, 0.862], ["O", 0.6921, 0.0925, 0.8518], ["Y", 0.1863, 0.8417, 0.575], ["O", 0.3956, 0.0627, 0.0003], ["O", 0.1408, 0.5415, 0.8801], ["Al", 0.3171, 0.5556, 0.5282], ["O", 0.7673, 0.9559, 0.464], ["O", 0.3837, 0.9281, 0.5834], ["Al", 0.8021, 0.5384, 0.103], ["O", 0.8431, 0.3547, 0.6877], ["O", 0.6207, 0.8979, 0.6485], ["O", 0.7443, 0.8997, 0.2156], ["O", 0.0501, 0.985, 0.27], ["O", 0.0956, 0.466, 0.3245], ["Al", 0.5708, 0.2259, 0.2543], ["Y", 0.2925, 0.9787, 0.8496], ["O", 0.4685, 0.343, 0.679], ["O", 0.4845, 0.5616, 0.5205], ["Al", 0.8021, 0.5222, 0.6543], ["Al", 0.1553, 0.3752, 0.4494], ["O", 0.6611, 0.4887, 0.0479], ["Al", 0.0224, 0.8299, 0.2835], ["Al", 0.5003, 0.0096, 0.6445], ["Y", 0.1701, 0.4281, 0.74], ["O", 0.5547, 0.776, 0.1282], ["O", 0.7961, 0.6969, 0.0794], ["O", 0.3019, 0.6042, 0.2699], ["O", 0.2637, 0.8722, 0.2015], ["Al", 0.0703, 0.46, 0.9992], ["O", 0.9109, 0.4744, 0.0016], ["O", 0.8375, 0.5501, 0.5047], ["Al", 0.551, 0.7163, 0.2705], ["Al", 0.5471, 0.0831, 0.9267], ["O", 0.5153, 0.6968, 0.7209], ["O", 0.3631, 0.6844, 0.9344], ["O", 0.0296, 0.8182, 0.1256], ["O", 0.1729, 0.1105, 0.106], ["Al", 0.4152, 0.4709, 0.295], ["Al", 0.3619, 0.6851, 0.7794], ["O", 0.2277, 0.265, 0.5616], ["Al", 0.0344, 0.1769, 0.8198], ["Al", 0.1464, 0.9529, 0.1262], ["O", 0.7705, 0.6851, 0.7055], ["O", 0.6076, 0.9988, 0.0537], ["O", 0.6542, 0.7341, 0.3899], ["O", 0.2576, 0.7992, 0.7569], ["Y", 0.0102, 0.6146, 0.4629], ["O", 0.8338, 0.9084, 0.7447], ["Y", 0.6726, 0.4934, 0.4135], ["O", 0.1204, 0.226, 0.3255], ["Al", 0.4365, 0.3544, 0.8341], ["Al", 0.6847, 0.8493, 0.0635], ["O", 0.134, 0.77, 0.3755], ["Y", 0.9165, 0.3437, 0.3227], ["O", 0.1189, 0.5763, 0.1015], ["O", 0.9421, 0.0963, 0.9062], ["O", 0.339, 0.5509, 0.6946], ["Al", 0.6567, 0.7786, 0.7586], ["O", 0.3208, 0.4256, 0.4234], ["Al", 0.8243, 0.0071, 0.8672], ["Al", 0.512, 0.518, 0.6798], ["O", 0.5278, 0.2585, 0.9244], ["Al", 0.9285, 0.7064, 0.7491], ["O", 0.8222, 0.9201, 0.0019], ["Al", 0.8994, 0.2611, 0.5702], ["O", 0.767, 0.3003, 0.4586], ["O", 0.1813, 0.9092, 0.9801], ["O", 0.5395, 0.5636, 0.2681], ["O", 0.0229, 0.7373, 0.6244], ["Al", 0.7688, 0.8392, 0.357], ["O", 0.9053, 0.7657, 0.3583], ["O", 0.5287, 0.347, 0.3493], ["Al", 0.1987, 0.4928, 0.2046], ["O", 0.1638, 0.5108, 0.5528], ["O", 0.5124, 0.4909, 0.8449], ["O", 0.6558, 0.4697, 0.6393], ["O", 0.3384, 0.405, 0.1755], ["Y", 0.779, 0.0856, 0.1419], ["O", 0.5461, 0.1341, 0.5656], ["O", 0.8071, 0.4881, 0.2526], ["Al", 0.6511, 0.341, 0.9988], ["O", 0.4716, 0.0413, 0.7916], ["O", 0.9181, 0.145, 0.4275], ["Al", 0.7581, 0.1288, 0.445], ["O", 0.3079, 0.7104, 0.495], ["O", 0.7785, 0.1274, 0.6103], ["O", 0.9235, 0.5411, 0.76], ["Y", 0.6711, 0.2588, 0.7175], ["O", 0.6762, 0.1251, 0.3126], ["Y", 0.4217, 0.2671, 0.505], ["Al", 0.1469, 0.1438, 0.6177], ["O", 0.9262, 0.2103, 0.1753]]}, "structure_after_r2scan": {"lattice_angstrom": [[11.483, 0.061, 0.002], [0.061, 10.929, 0.115], [0.002, 0.115, 11.222]], "sites_fractional": [["O", 0.1752, 0.109, 0.7723], ["Al", 0.8885, 0.4087, 0.8486], ["O", 0.1307, 0.0259, 0.5149], ["O", 0.0033, 0.3664, 0.4979], ["Al", 0.7697, 0.9622, 0.6211], ["O", 0.4415, 0.1488, 0.2258], ["Y", 0.4424, 0.9606, 0.167], ["Y", 0.4928, 0.7771, 0.5198], ["Al", 0.9127, 0.7917, 0.0258], ["O", 0.2996, 0.323, 0.8787], ["O", 0.0081, 0.1902, 0.664], ["Al", 0.0807, 0.217, 0.1707], ["O", 0.1332, 0.3503, 0.0995], ["Y", 0.32, 0.239, 0.0669], ["O", 0.6562, 0.2523, 0.125], ["Y", 0.5309, 0.6281, 0.9939], ["Al", 0.283, 0.754, 0.3209], ["Al", 0.0558, 0.0887, 0.388], ["O", 0.6335, 0.7821, 0.9139], ["Y", 0.1635, 0.7172, 0.9612], ["O", 0.4385, 0.8082, 0.3293], ["O", 0.7576, 0.332, 0.8859], ["O", 0.9771, 0.7527, 0.8922], ["O", 0.0322, 0.3321, 0.8627], ["O", 0.6927, 0.0867, 0.8452], ["Y", 0.1747, 0.8333, 0.5757], ["O", 0.3983, 0.0604, 0.9989], ["O", 0.1394, 0.54, 0.8749], ["Al", 0.3173, 0.5553, 0.5272], ["O", 0.7711, 0.9513, 0.4657], ["O", 0.3932, 0.9394, 0.5816], ["Al", 0.8009, 0.5382, 0.1006], ["O", 0.844, 0.3574, 0.6875], ["O", 0.6255, 0.8993, 0.6533], ["O", 0.7449, 0.8993, 0.2158], ["O", 0.0507, 0.9841, 0.2725], ["O", 0.0979, 0.4695, 0.3219], ["Al", 0.5725, 0.2242, 0.2554], ["Y", 0.2991, 0.9782, 0.8479], ["O", 0.4675, 0.3417, 0.678], ["O", 0.4811, 0.5614, 0.5191], ["Al", 0.7962, 0.5278, 0.6568], ["Al", 0.1547, 0.3753, 0.4481], ["O", 0.6641, 0.4922, 0.0423], ["Al", 0.0217, 0.8257, 0.2835], ["Al", 0.5092, 0.0139, 0.6467], ["Y", 0.1775, 0.4215, 0.7415], ["O", 0.5576, 0.7766, 0.1298], ["O", 0.7983, 0.7002, 0.0802], ["O", 0.3026, 0.6042, 0.268], ["O", 0.2636, 0.874, 0.2061], ["Al", 0.0687, 0.4617, 0.9977], ["O", 0.9123, 0.4741, 0.0046], ["O", 0.8298, 0.5547, 0.5061], ["Al", 0.5508, 0.715, 0.2726], ["Al", 0.5504, 0.0819, 0.9253], ["O", 0.5077, 0.6983, 0.7179], ["O", 0.3598, 0.6875, 0.9336], ["O", 0.0299, 0.8219, 0.1244], ["O", 0.175, 0.1113, 0.1093], ["Al", 0.4131, 0.4699, 0.2951], ["Al", 0.3601, 0.6822, 0.7789], ["O", 0.2266, 0.2623, 0.5613], ["Al", 0.0348, 0.1754, 0.8202], ["Al", 0.1486, 0.9512, 0.1268], ["O", 0.7606, 0.6912, 0.7028], ["O", 0.6094, 0.9997, 0.0535], ["O", 0.6523, 0.7321, 0.3898], ["O", 0.2549, 0.798, 0.7531], ["Y", 0.0038, 0.6067, 0.4685], ["O", 0.8486, 0.9041, 0.7429], ["Y", 0.6725, 0.4909, 0.4144], ["O", 0.1185, 0.2265, 0.3287], ["Al", 0.4391, 0.3495, 0.8334], ["Al", 0.6873, 0.8462, 0.0637], ["O", 0.1312, 0.7626, 0.3764], ["Y", 0.9175, 0.3457, 0.3209], ["O", 0.1204, 0.5806, 0.0963], ["O", 0.9401, 0.0955, 0.9038], ["O", 0.3384, 0.5487, 0.6932], ["Al", 0.6432, 0.7718, 0.7605], ["O", 0.32, 0.4235, 0.4239], ["Al", 0.8261, 0.006, 0.8637], ["Al", 0.5093, 0.5157, 0.678], ["O", 0.535, 0.2565, 0.9229], ["Al", 0.9152, 0.7229, 0.7495], ["O", 0.8194, 0.9209, 0.0005], ["Al", 0.9015, 0.2652, 0.5706], ["O", 0.7705, 0.3041, 0.4601], ["O", 0.1864, 0.9132, 0.9798], ["O", 0.537, 0.5597, 0.2638], ["O", 0.0141, 0.7385, 0.6241], ["Al", 0.7695, 0.8345, 0.3571], ["O", 0.905, 0.7606, 0.3557], ["O", 0.5254, 0.3426, 0.3527], ["Al", 0.1996, 0.4948, 0.2017], ["O", 0.1667, 0.5117, 0.5536], ["O", 0.5081, 0.4915, 0.8456], ["O", 0.6534, 0.471, 0.643], ["O", 0.338, 0.4042, 0.1752], ["Y", 0.7791, 0.0874, 0.1415], ["O", 0.5592, 0.1403, 0.567], ["O", 0.8025, 0.488, 0.2516], ["Al", 0.6532, 0.3415, 0.995], ["O", 0.4739, 0.0449, 0.7917], ["O", 0.92, 0.1471, 0.4299], ["Al", 0.7623, 0.1297, 0.4471], ["O", 0.3083, 0.7157, 0.4927], ["O", 0.7854, 0.1247, 0.6119], ["O", 0.9111, 0.5499, 0.7647], ["Y", 0.6755, 0.2598, 0.7144], ["O", 0.6823, 0.1274, 0.3148], ["Y", 0.4195, 0.2602, 0.5058], ["Al", 0.1459, 0.1408, 0.6195], ["O", 0.9296, 0.2101, 0.1757]]}, "run_times": ["r²SCAN and HSE06 on the channel's crystal in our DFT code (8 atoms): 40 s on 16 vCPUs (AMD EPYC).", "melt and quench of the insulator on the channel with PET-MAD, 10 runs (239 atoms): 1,036 to 1,343 s each on 16 vCPUs (AMD EPYC).", "r²SCAN relaxation of the stack in our DFT code, 10 runs (239 atoms): 140 to 410 s each on 16 vCPUs (AMD EPYC, Intel Xeon).", "melt, quench and vibrations of the glass with PET-MAD, on its energy's gradient, 6 runs (115 atoms): 2,266 to 3,329 s each on 4 vCPUs (AMD EPYC, Intel Xeon).", "r²SCAN relaxation of the glass in our DFT code, 6 runs (115 atoms): 130 to 375 s each on 16 vCPUs (Intel Xeon).", "levels of the glass in our DFT code, once with HSE06 and twice with dielectric-dependent PBE0, 6 runs (115 atoms): 246 to 623 s each on 16 vCPUs (Intel Xeon)."]}